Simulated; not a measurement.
{"formula": "Y3CmS6", "space_group": "P2_1/m", "property": "electric field gradients and quadrupole couplings", "method": {"name": "r²SCAN", "program": "dft", "known_error": "In our tests on 74 crystals, none a known magnet or with a U, 83 quadrupole couplings lay typically 10% from the measured ones, but small ones can be far off, and in four salts with nearly degenerate d orbitals Fe's Mössbauer splittings were mostly 1.6 to 3 times too large."}, "notes": ["The gradients are for atoms at rest. Vzz is the tensor's principal value of largest size. A coupling is the size of eQVzz/h, for the isotope's tabulated quadrupole moment Q (Stone, IAEA, INDC(NDS)-0833, 2021). A site's number counts its element's sites in the structure's order.", "Spin–orbit coupling is left out, which can move the gradients at and beside Cm. In our tests it moved some heavy elements' by next to nothing, and Bi's in Bi₂Se₃ by over half.", "The gradients are those of the magnetic state, whose order, uneven filling of the orbitals or slight distortion can give a site a gradient or an asymmetry that the structure's symmetry forbids. Where it makes a site's atoms differ, the largest is given. An NQR line leaves out the hyperfine field of that order, which would split it.", "The remaining notes are on the crystal's structure and ground state.", "Nearly all the compounds of Cm from which the hull is built are copies of like elements' compounds, so a missing competing phase is likelier than usual.", "The gap in r²SCAN is typically 20 to 30% too narrow, by our tests.", "r²SCAN can choose the wrong magnetic order, or give one to a crystal that really has none."], "caution": "Some of these results are doubtful; see the notes after them.", "values": {"sites": {"Y1": {"Vzz_1e21_V_per_m2": -2.9, "asymmetry": 0.97}, "Y2": {"Vzz_1e21_V_per_m2": 2.58, "asymmetry": 0.57}, "Y3": {"Vzz_1e21_V_per_m2": -4.24, "asymmetry": 0.01}, "Cm": {"Vzz_1e21_V_per_m2": null}, "S1": {"Vzz_1e21_V_per_m2": 1.18, "asymmetry": 0.07, "Vzz_axis": "at 81° to its shortest bond (to Y)", "isotope": "33S", "quadrupole_coupling_size_MHz": 1.98, "highest_NQR_line_MHz": 0.993}, "S2": {"Vzz_1e21_V_per_m2": 0.77, "asymmetry": 0.49, "Vzz_axis": "at 51° to its shortest bond (to Y)", "isotope": "33S", "quadrupole_coupling_size_MHz": 1.29, "highest_NQR_line_MHz": 0.669}, "S3": {"Vzz_1e21_V_per_m2": -2.73, "asymmetry": 0.11, "Vzz_axis": "towards a neighbouring Cm", "isotope": "33S", "quadrupole_coupling_size_MHz": 4.58, "highest_NQR_line_MHz": 2.29}, "S4": {"Vzz_1e21_V_per_m2": -3.48, "asymmetry": 0.06, "Vzz_axis": "towards a neighbouring Y", "isotope": "33S", "quadrupole_coupling_size_MHz": 5.83, "highest_NQR_line_MHz": 2.92}, "S5": {"Vzz_1e21_V_per_m2": 1.57, "asymmetry": 0.96, "Vzz_axis": "at 58° to its shortest bond (to Y)", "isotope": "33S", "quadrupole_coupling_size_MHz": 2.64, "highest_NQR_line_MHz": 1.51}, "S6": {"Vzz_1e21_V_per_m2": -2.43, "asymmetry": 0.34, "Vzz_axis": "along c", "isotope": "33S", "quadrupole_coupling_size_MHz": 4.07, "highest_NQR_line_MHz": 2.08}}}, "structure": {"cell": {"a": 11.057, "b": 3.974, "c": 11.326, "beta": 108.68}, "sites": [["Y", "2e", 0.0634, 0.25, 0.1679], ["Y", "2e", 0.3387, 0.25, 0.9148], ["Y", "2e", 0.8186, 0.25, 0.4972], ["Cm", "2e", 0.4533, 0.25, 0.3077], ["S", "2e", 0.0229, 0.25, 0.388], ["S", "2e", 0.1032, 0.25, 0.9388], ["S", "2e", 0.3866, 0.25, 0.5375], ["S", "2e", 0.5818, 0.25, 0.904], ["S", "2e", 0.6933, 0.25, 0.2491], ["S", "2e", 0.7597, 0.25, 0.7254]], "relaxed_in": "r²SCAN", "starting_structure": "a guess, made by putting other elements into another crystal's structure, with its cell estimated from like compounds, by learned potentials and a fit to DFT's volumes"}, "ground_state": {"method": "r²SCAN", "program": "dft", "energy_above_hull_meV_per_atom": 0, "magnetic_order": "antiferromagnetic"}, "notes_on_the_results": {"notes": ["In 10²¹ V/m², Vzz comes out as −8.33 (asymmetry 0.91) at Cm. That isn't given as a value, since the f shell may be partly filled, and this calculation can't be relied on for which of its orbitals are filled.", "By Löwdin's projections, S3's p orbital along the axis of Vzz holds 1.62 electrons, and the two across it 1.57 each on average; S4's p orbital along the axis of Vzz holds 1.64 electrons, and the two across it 1.58 each on average; S6's p orbital along the axis of Vzz holds 1.64 electrons, and the two across it 1.58 each on average. These counts move charge from anions to cations, so they compare only between sites with like neighbours, and to about 0.03 electron. In our tests an imbalance of under 0.2 electron followed the gradient poorly.", "Where the asymmetry is near 1, Vzz's sign and axis say little."]}, "run_times": {"this_property": ["r²SCAN single point with electric field gradients (20 atoms, 90 k-points, spin-polarised): 80 s on 16 vCPUs (Intel Xeon).", "r²SCAN single point (20 atoms, 90 k-points, spin-polarised): 60 s on 16 vCPUs (Intel Xeon).", "Together these used 37 vCPU-minutes."]}}